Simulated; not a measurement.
{"formula": "CoAs2", "space_group": "P2_1/c", "property": "band gap", "method": {"name": "HSE06, without phonons or spin–orbit coupling, but for the values that name the coupling", "program": "dft", "known_error": "In our tests on eight compounds of Cr, Fe, Co or Ni without moments, HSE06's gap was always wider than the measured one, by 0.5 to 2.3 eV, about as much as it lay above plain r²SCAN's."}, "notes": ["If this gap lies between the filled and the empty d levels of Co, HSE06 may overstate it, since in pyrite it sets such levels over 1 eV farther apart than GW does (Zhang and Jiang, 2021, Front. Chem. 9, 747972).", "HSE06's band edges were sought on its k-mesh, at points where the ground state's bands lie at or near their edges, and where its own levels pointed to a narrower gap. So a place that symmetry doesn't fix is usually taken from those bands, and is only rough.", "The change that spin–orbit coupling makes to the gap is from HSE06 made self-consistent with it.", "Coordinates of k are in the reciprocal axes of the conventional cell."], "structure": {"cell": {"a": 5.886, "b": 5.848, "c": 5.937, "beta": 115.78}, "sites": [["Co", "4e", 0.2286, 0.0012, 0.2157], ["As", "4e", 0.1571, 0.1344, 0.8259], ["As", "4e", 0.346, 0.6324, 0.1335]], "relaxed_in": "r²SCAN", "starting_structure": "a measured one from the Crystallography Open Database"}, "values": {"band_gap_eV": 0.28, "gap_type": "indirect", "valence_top_at": "near k = (0.21, 0, 0.31)", "conduction_bottom_at": "zone-boundary point k = (0.5, 0, 0)", "least_direct_gap_eV": 0.4, "least_direct_gap_at": "zone-boundary point k = (0.5, 0, 0)", "band_gap_with_spin_orbit_eV": 0.27, "least_direct_gap_with_spin_orbit_eV": 0.4}, "measured": ["Measured: band gap 0.35 eV (thermal gap, approximate)."], "ground_state": {"method": "r²SCAN", "program": "dft", "energy_above_hull_meV_per_atom": 0, "band_gap_eV": 0.24, "magnetic_order": "none"}, "run_times": {"this_property": ["HSE06 single point with band energies, 5 runs (12 atoms): from 75 s (48 k-points, bands at 7 k-points) to 4.0 min (96 k-points, bands at 5 k-points) on 16 vCPUs, summing to 11 min.", "r²SCAN+SOC single point with band energies (12 atoms, 72 k-points, with a search for the band edges): 10 min on 16 vCPUs (Intel Xeon).", "HSE06+SOC single point with band energies, 3 runs (12 atoms, 48 k-points): from 9.3 min (bands at 3 k-points) to 14 min (bands at 5 k-points) on 32 vCPUs (Intel Xeon), summing to 33 min.", "Together these used 23 vCPU-hours."]}}